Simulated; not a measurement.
{"formula": "Pd9Au2Bi", "space_group": "P4/mmm", "property": "Bader charges", "method": {"name": "r²SCAN, with Bader's analysis of the density", "program": "our DFT code", "known_error": "In our tests on over 100 crystals, our DFT code's and VASP's mean charges of an element differed by 0.01 e in the median, and by about 0.3 e at most, in perchlorates, where our DFT code's match a calculation with all the electrons."}, "notes": ["Sites are numbered by element in the order of the structure's list, and are given only where an element's atoms differ by 0.05 e or more.", "A Bader charge is not an oxidation state: in a salt it's usually smaller, and in an alloy it also counts how the atoms share the space.", "Our own script averages the atoms' charges, and gives any maximum of the density on a bond between two like atoms of a non-metal or metalloid to those atoms.", "Electrons between the atoms, as in an electride, count as an atom's unless the density has a maximum there.", "The values leave out spin–orbit coupling."], "values": {"mean_charges_e": {"Pd": -0.05, "Au": -0.16, "Bi": 0.73}, "charges_of_unlike_sites_e": {"Pd1": -0.21, "Pd2": 0.05, "Pd3": 0.03, "Pd4": -0.09}, "mean_basin_volumes_Å3": {"Pd": 15.5, "Au": 17.4, "Bi": 18.0}}, "structure": {"cell": {"a": 4.06, "c": 11.695}, "sites": [["Pd", "1a", 0, 0, 0], ["Pd", "2e", 0, 0.5, 0.5], ["Pd", "2g", 0, 0, 0.3359], ["Pd", "4i", 0, 0.5, 0.172], ["Au", "2h", 0.5, 0.5, 0.3382], ["Bi", "1c", 0.5, 0.5, 0]], "relaxed_in": "r²SCAN", "starting_structure": "a calculated one from the Alexandria database"}, "ground_state": {"method": "r²SCAN", "program": "our DFT code", "energy_above_hull_meV_per_atom": 14, "magnetic_order": "none"}, "run_times": {"this_property": ["Our DFT code, r²SCAN single point with Bader charges (12 atoms, 432 k-points): 22 s on 4 vCPUs (AMD EPYC)."]}}